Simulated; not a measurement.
{"material": "RuZn₃ on 3C-SiC(110)", "family": "contacts to silicon carbide", "design": {"semiconductor": "3C-SiC", "face": "(110)", "contact": "RuZn3"}, "name": "RuZn₃ on 3C-SiC(110)", "semiconductor": "3C-SiC", "semiconductor_face": "(110)", "contact": "RuZn3", "contact_structure": "relaxed from COD 7007706", "contact_space_group": "I4/mmm", "spin": "none, so any magnetic order is left out", "terminating_element": null, "segregated_element": null, "method": "Periodic cells of alternating semiconductor and contact, each with two interfaces and its own orientation of the contact, which takes the strain. The learned potential PET-MAD chose each cell's endings and arrangement. Our DFT code then relaxed all but the semiconductor's middle in r²SCAN (PAW, 480 eV). A barrier joins r²SCAN's Fermi level to the bulk's HSE06 band edges through the electrostatic potential in that middle, with spin–orbit coupling in the valence edge. It and the interface energy are means of the cell's two interfaces. The interface energy is against the bulk semiconductor and the strained contact, whose strain energy is the learned potential's, at the chemical potentials given, which are in the middle of any range that is left free, and against the pure element for any added atoms. That with no reservoir has each cell at the potentials that favour it least, of those that the two crystals allow. A relaxation has settled once its forces are under 0.12 eV/Å and the next step promises under 0.03 eV, or once they are under 0.35 eV/Å and two steps have gained under 0.03 eV.", "check_against_measurements": {"summary": "This method failed its comparison with measurements on such contacts. Against 8 published barriers of cleanly laid or reacted contacts on bare 6H-SiC, it was 0.39 eV off (root mean square), and 0.18 eV too high on average. Seven more, on oxygen-covered 3C-SiC, were 0.71 eV too low. Over all 15, the difference between two contacts was 0.51 eV off, which is worse than the 0.41 eV of predicting none, and had the right sign in only 12 of 23 pairs that differ by 0.2 eV or more. Most compounds, and interface energies, are unchecked. The calculated gaps are 0.11 to 0.14 eV under the measured ones in Hara's thesis (Kyoto University). So these values are this method's, and aren't known to be a real contact's.", "properties": {}}, "notes": ["with one cell, the barrier is that of the arrangement found, and another search could give a different one", "every interface is clean and at 0 K; the search lets the outer 3 to 4 Å of each crystal mix, which for a reactive metal can take up most or all of the contact, as that may be only 11 Å thick", "the search is short and can miss the lowest arrangement, and the barriers have no image lowering or band bending", "the k-mesh is shifted to leave out the zone's centre, so states at a band's very edge aren't sampled; a negative barrier means that the Fermi level lies in the band, and its size is rough", "VASP supplied the band edges' small steps from the k-mesh to the true extrema, and the spin–orbit shift"], "electron_barrier_eV": 1.01, "hole_barrier_eV": 1.21, "hse06_band_gap_eV": 2.22, "interface_energy_J_per_m2": 2.19, "interface_energy_with_no_reservoir_J_per_m2": 2.32, "values_are": "means over the cells", "cells_without_a_result": 0, "barrier_standard_error_eV": 0.27, "barrier_standard_error_is": "from the 0.27 eV by which such a contact's cells usually scatter", "chemical_potentials_against_the_elements_eV": {"Si": -0.36, "C": -0.36, "Ru": -0.34, "Zn": -0.11}, "cells": [{"contact_face": "(001)", "contact_strains_percent": [2.3, -6.5], "area_angstrom2": 67.0, "formula": "C70Ru20Si70Zn70", "electron_barrier_eV": 1.01, "hole_barrier_eV": 1.21, "interface_energy_J_per_m2": 2.19, "k_mesh": [6, 2, 1], "largest_force_eV_per_angstrom": 0.086, "relaxation_settled": true, "thickest_mixed_layer_angstrom": 0.0, "contact_atoms": 90, "contact_atoms_over_3.6_angstrom_from_the_semiconductors": 70, "structure_from_the_learned_potential": {"lattice_angstrom": [[3.079, 4.354, 0.0], [-9.236, 8.707, 0.0], [0.605, -3.506, 40.117]], "species": ["Ru", "Ru", "Ru", "Zn", "Zn", "Ru", "Zn", "Ru", "Zn", "Zn", "Zn", "Zn", "Zn", "Zn", "Zn", "Zn", "Zn", "Zn", "Zn", "Zn", "C", "C", "Si", "Si", "C", "Si", "Si", "C", "C", "Si", "Si", "Si", "C", "Si", "Si", "C", "C", "C", "Si", "C", "Si", "C", "Si", "C", "Si", "C", "Si", "C", "Si", "C", "Si", "C", "Si", "C", "Si", "C", "Si", "C", "Si", "C", "Si", "C", "Si", "C", "Si", "C", "Si", "C", "Si", "C", "Si", "C", "Si", "C", "Si", "C", "Si", "C", "Si", "C", "Si", "C", "Si", "C", "Si", "C", "Si", "C", "Si", "C", "Si", "C", "Si", "C", "Si", "C", "Si", "C", "Si", "C", "Si", "C", "Si", "C", "Si", "C", "Si", "C", "Si", "C", "Si", "C", "Si", "C", "Si", "C", "Si", "C", "Si", "C", "Si", "C", "C", "C", "Si", "Si", "C", "Si", "C", "Si", "C", "C", "C", "Si", "Si", "Si", "C", "Si", "Si", "C", "C", "Si", "C", "C", "C", "Si", "Si", "C", "Si", "Si", "Si", "C", "C", "Si", "Si", "C", "Si", "Si", "C", "C", "Zn", "Zn", "Zn", "Zn", "Zn", "Zn", "Zn", "Zn", "Zn", "Zn", "Zn", "Zn", "Ru", "Ru", "Zn", "Zn", "Zn", "Ru", "Ru", "Ru", "Zn", "Zn", "Zn", "Zn", "Zn", "Zn", "Zn", "Zn", "Zn", "Zn", "Ru", "Ru", "Ru", "Ru", "Ru", "Zn", "Zn", "Zn", "Zn", "Zn", "Zn", "Zn", "Zn", "Zn", "Zn", "Zn", "Zn", "Zn", "Zn", "Zn", "Zn", "Zn", "Zn", "Zn", "Zn", "Ru", "Ru", "Ru", "Ru", "Ru", "Zn", "Zn", "Zn", "Zn", "Zn", "Zn", "Zn", "Zn", "Zn", "Zn"], "cartesian_positions_angstrom": [[-3.512, 9.447, -12.785], [-2.54, 2.304, -12.793], [-3.098, 5.791, -12.656], [-0.152, 1.352, -12.571], [-0.934, 4.371, -12.583], [1.459, 3.557, -12.525], [-5.91, 10.453, -12.522], [-7.514, 8.26, -12.508], [-1.532, 7.983, -12.51], [-5.162, 7.383, -12.468], [-1.277, 6.036, -10.787], [-7.716, 10.283, -10.773], [-4.786, 5.594, -10.692], [-4.272, 10.429, -10.654], [1.35, 5.647, -10.626], [-3.307, 7.898, -10.52], [-6.096, 12.473, -10.416], [-2.804, 3.94, -10.438], [0.018, 3.564, -10.336], [-6.211, 8.538, -10.147], [-3.093, 7.582, -8.487], [-3.056, 3.296, -8.478], [-4.639, 6.552, -8.442], [-1.517, 6.605, -8.444], [-6.165, 11.983, -8.431], [1.552, 2.218, -8.399], [-1.544, 2.207, -8.401], [-6.152, 7.615, -8.39], [-0.005, 3.224, -8.378], [-4.637, 10.957, -8.374], [-3.084, 8.698, -6.986], [-3.071, 4.374, -6.969], [-1.53, 5.453, -6.945], [-0.005, 0.013, -6.944], [-0.002, 4.364, -6.938], [-4.626, 5.423, -6.936], [-4.618, 9.784, -6.918], [-7.692, 9.782, -6.911], [-6.155, 8.712, -6.914], [1.531, 5.433, -6.905], [-4.615, 10.887, -5.382], [-6.154, 7.616, -5.375], [-1.537, 6.541, -5.396], [-3.076, 3.279, -5.401], [-4.617, 6.526, -5.396], [-3.081, 7.621, -5.406], [-7.699, 10.892, -5.384], [-6.157, 11.976, -5.388], [-1.542, 2.186, -5.382], [-0.004, 3.271, -5.383], [-6.157, 8.708, -3.848], [-4.618, 9.796, -3.848], [-3.079, 4.354, -3.848], [-1.539, 5.442, -3.848], [-3.079, 8.708, -3.848], [-4.618, 5.442, -3.848], [-9.236, 8.708, -3.848], [-7.696, 9.796, -3.848], [0.0, 4.354, -3.848], [1.539, 5.442, -3.848], [-4.618, 10.884, -2.309], [-6.157, 7.619, -2.309], [-1.539, 6.531, -2.309], [-3.079, 3.265, -2.309], [-4.618, 6.531, -2.309], [-3.079, 7.619, -2.309], [-7.696, 10.884, -2.309], [-6.157, 11.973, -2.309], [-1.539, 2.177, -2.309], [0.0, 3.265, -2.309], [-6.157, 8.708, -0.77], [-4.618, 9.796, -0.77], [-3.079, 4.354, -0.77], [-1.539, 5.442, -0.77], [-3.079, 8.708, -0.77], [-4.618, 5.442, -0.77], [-9.236, 8.708, -0.77], [-7.696, 9.796, -0.77], [0.0, 4.354, -0.77], [1.539, 5.442, -0.77], [-4.618, 10.884, 0.77], [-6.157, 7.619, 0.77], [-1.539, 6.531, 0.77], [-3.079, 3.265, 0.77], [-4.618, 6.531, 0.77], [-3.079, 7.619, 0.77], [-7.696, 10.884, 0.77], [-6.157, 11.973, 0.77], [-1.539, 2.177, 0.77], [0.0, 3.265, 0.77], [-6.157, 8.708, 2.309], [-4.618, 9.796, 2.309], [-3.079, 4.354, 2.309], [-1.539, 5.442, 2.309], [-3.079, 8.708, 2.309], [-4.618, 5.442, 2.309], [-9.236, 8.708, 2.309], [-7.696, 9.796, 2.309], [0.0, 4.354, 2.309], [1.539, 5.442, 2.309], [-4.618, 10.884, 3.848], [-6.157, 7.619, 3.848], [-1.539, 6.531, 3.848], [-3.079, 3.265, 3.848], [-4.618, 6.531, 3.848], [-3.079, 7.619, 3.848], [-7.696, 10.884, 3.848], [-6.157, 11.973, 3.848], [-1.539, 2.177, 3.848], [0.0, 3.265, 3.848], [-6.157, 8.706, 5.389], [-4.618, 9.794, 5.382], [-3.078, 4.355, 5.396], [-1.539, 5.446, 5.393], [-3.078, 8.705, 5.395], [-4.618, 5.442, 5.394], [-9.235, 8.709, 5.388], [-7.695, 9.797, 5.387], [0.0, 4.356, 5.389], [1.54, 5.444, 5.386], [-4.618, 10.881, 6.923], [-6.157, 7.614, 6.923], [0.001, 3.267, 6.924], [-6.156, 11.972, 6.922], [1.54, 2.177, 6.932], [-1.539, 2.18, 6.931], [-3.08, 7.614, 6.936], [-1.537, 6.533, 6.944], [-3.077, 3.27, 6.939], [-4.619, 6.523, 6.948], [-4.616, 9.791, 8.452], [1.537, 5.446, 8.463], [-7.695, 9.796, 8.467], [-6.155, 8.705, 8.461], [-0.001, 0.005, 8.462], [-0.001, 4.359, 8.465], [-1.534, 5.454, 8.49], [-3.081, 8.699, 8.484], [-3.074, 4.364, 8.488], [-4.621, 5.438, 8.498], [-0.006, 3.252, 9.988], [-4.615, 10.886, 9.994], [-6.153, 11.956, 9.988], [-6.156, 7.604, 9.997], [-3.085, 7.597, 10.023], [-1.54, 2.184, 10.021], [1.536, 2.184, 10.026], [-3.068, 3.273, 10.033], [-1.53, 6.547, 10.062], [-4.622, 6.518, 10.077], [-6.174, 8.774, 11.455], [-4.611, 9.786, 11.469], [1.537, 5.394, 11.458], [0.015, 0.033, 11.478], [-0.002, 4.378, 11.486], [-7.703, 9.798, 11.511], [-3.054, 4.421, 11.536], [-3.098, 8.724, 11.53], [-1.516, 5.466, 11.567], [-4.629, 5.4, 11.575], [-4.689, 10.686, 13.234], [1.574, 5.739, 13.411], [-1.263, 6.085, 13.534], [-7.635, 10.279, 13.497], [-4.838, 5.712, 13.602], [-0.182, 3.47, 13.708], [-5.802, 8.227, 13.724], [-3.233, 7.76, 13.774], [-6.18, 12.448, 13.846], [-2.817, 3.833, 13.869], [-3.613, 9.553, 15.544], [-3.065, 5.79, 15.591], [-5.971, 10.431, 15.588], [-0.078, 1.362, 15.599], [-7.44, 8.263, 15.59], [0.598, 6.508, 15.662], [1.385, 3.518, 15.649], [-1.552, 7.954, 15.741], [-1.012, 4.443, 15.89], [-5.037, 7.262, 15.86], [-5.487, 8.967, 17.666], [-4.884, 5.391, 17.614], [-1.225, 6.265, 17.663], [-0.586, 2.747, 17.706], [-6.094, 12.424, 17.491], [-7.035, 6.747, 17.596], [-3.326, 7.617, 17.689], [-2.777, 4.047, 17.682], [0.957, 4.959, 17.675], [-7.639, 10.24, 17.608], [-5.744, 10.788, 19.488], [-5.217, 7.121, 19.488], [-1.509, 8.026, 19.547], [-0.894, 4.548, 19.532], [-0.311, 0.947, 19.529], [-3.678, 9.33, 19.666], [-3.053, 5.847, 19.684], [-2.423, 2.354, 19.693], [1.224, 3.15, 19.662], [-7.284, 8.575, 19.627], [-5.477, 8.949, 21.555], [-4.888, 5.447, 21.608], [-1.219, 6.264, 21.602], [-0.598, 2.772, 21.58], [-6.133, 12.353, 21.603], [-7.014, 6.783, 21.578], [-3.35, 7.611, 21.626], [-2.757, 4.095, 21.618], [0.935, 4.938, 21.6], [-7.671, 10.182, 21.626], [-5.842, 10.585, 23.54], [-5.127, 7.283, 23.55], [-1.553, 7.995, 23.528], [-0.917, 4.514, 23.521], [-0.274, 1.051, 23.512], [-3.589, 9.498, 23.687], [-3.091, 5.784, 23.71], [-2.451, 2.34, 23.66], [1.258, 3.243, 23.672], [-7.379, 8.384, 23.676], [-7.663, 10.169, 25.505], [-7.024, 6.764, 25.698], [-3.349, 7.653, 25.519], [-2.751, 4.064, 25.586], [0.92, 4.952, 25.544], [-6.119, 12.377, 25.532], [-5.487, 8.938, 25.584], [-4.899, 5.429, 25.597], [-1.193, 6.29, 25.512], [-0.63, 2.737, 25.53]]}, "structure_relaxed_in_r2scan": {"lattice_angstrom": [[3.079, 4.354, 0.0], [-9.236, 8.707, 0.0], [0.628, -3.477, 40.178]], "species": ["Ru", "Ru", "Ru", "Zn", "Zn", "Ru", "Zn", "Ru", "Zn", "Zn", "Zn", "Zn", "Zn", "Zn", "Zn", "Zn", "Zn", "Zn", "Zn", "Zn", "C", "C", "Si", "Si", "C", "Si", "Si", "C", "C", "Si", "Si", "Si", "C", "Si", "Si", "C", "C", "C", "Si", "C", "Si", "C", "Si", "C", "Si", "C", "Si", "C", "Si", "C", "Si", "C", "Si", "C", "Si", "C", "Si", "C", "Si", "C", "Si", "C", "Si", "C", "Si", "C", "Si", "C", "Si", "C", "Si", "C", "Si", "C", "Si", "C", "Si", "C", "Si", "C", "Si", "C", "Si", "C", "Si", "C", "Si", "C", "Si", "C", "Si", "C", "Si", "C", "Si", "C", "Si", "C", "Si", "C", "Si", "C", "Si", "C", "Si", "C", "Si", "C", "Si", "C", "Si", "C", "Si", "C", "Si", "C", "Si", "C", "Si", "C", "Si", "C", "C", "C", "Si", "Si", "C", "Si", "C", "Si", "C", "C", "C", "Si", "Si", "Si", "C", "Si", "Si", "C", "C", "Si", "C", "C", "C", "Si", "Si", "C", "Si", "Si", "Si", "C", "C", "Si", "Si", "C", "Si", "Si", "C", "C", "Zn", "Zn", "Zn", "Zn", "Zn", "Zn", "Zn", "Zn", "Zn", "Zn", "Zn", "Zn", "Ru", "Ru", "Zn", "Zn", "Zn", "Ru", "Ru", "Ru", "Zn", "Zn", "Zn", "Zn", "Zn", "Zn", "Zn", "Zn", "Zn", "Zn", "Ru", "Ru", "Ru", "Ru", "Ru", "Zn", "Zn", "Zn", "Zn", "Zn", "Zn", "Zn", "Zn", "Zn", "Zn", "Zn", "Zn", "Zn", "Zn", "Zn", "Zn", "Zn", "Zn", "Zn", "Zn", "Ru", "Ru", "Ru", "Ru", "Ru", "Zn", "Zn", "Zn", "Zn", "Zn", "Zn", "Zn", "Zn", "Zn", "Zn"], "cartesian_positions_angstrom": [[-3.519, 9.527, -12.776], [-2.68, 2.258, -12.795], [-3.126, 5.769, -12.705], [-0.236, 1.442, -12.589], [-1.009, 4.251, -12.567], [1.438, 3.572, -12.489], [-5.856, 10.628, -12.527], [-7.497, 8.489, -12.519], [-1.624, 7.982, -12.522], [-5.161, 7.478, -12.459], [-1.36, 6.023, -10.821], [-7.737, 10.392, -10.746], [-4.692, 5.698, -10.732], [-4.212, 10.666, -10.692], [1.339, 5.786, -10.646], [-3.344, 8.196, -10.417], [-6.126, 12.614, -10.357], [-2.855, 3.941, -10.431], [0.102, 3.746, -10.245], [-6.189, 8.69, -10.094], [-3.092, 7.563, -8.494], [-3.047, 3.275, -8.472], [-4.637, 6.536, -8.446], [-1.511, 6.593, -8.459], [-6.166, 11.985, -8.407], [1.567, 2.204, -8.379], [-1.525, 2.201, -8.396], [-6.16, 7.594, -8.405], [0.014, 3.206, -8.353], [-4.656, 10.955, -8.369], [-3.079, 8.686, -6.973], [-3.066, 4.371, -6.962], [-1.528, 5.453, -6.952], [-0.003, 0.016, -6.919], [0.002, 4.364, -6.918], [-4.624, 5.414, -6.939], [-4.614, 9.769, -6.924], [-7.688, 9.775, -6.894], [-6.159, 8.703, -6.91], [1.533, 5.432, -6.901], [-4.617, 10.884, -5.383], [-6.154, 7.609, -5.378], [-1.534, 6.538, -5.397], [-3.075, 3.276, -5.401], [-4.618, 6.522, -5.396], [-3.08, 7.612, -5.405], [-7.696, 10.892, -5.376], [-6.155, 11.971, -5.382], [-1.541, 2.186, -5.379], [-0.002, 3.267, -5.378], [-6.157, 8.708, -3.848], [-4.618, 9.796, -3.848], [-3.079, 4.354, -3.848], [-1.539, 5.442, -3.848], [-3.079, 8.708, -3.848], [-4.618, 5.442, -3.848], [-9.236, 8.708, -3.848], [-7.696, 9.796, -3.848], [0.0, 4.354, -3.848], [1.539, 5.442, -3.848], [-4.618, 10.884, -2.309], [-6.157, 7.619, -2.309], [-1.539, 6.531, -2.309], [-3.079, 3.265, -2.309], [-4.618, 6.531, -2.309], [-3.079, 7.619, -2.309], [-7.696, 10.884, -2.309], [-6.157, 11.973, -2.309], [-1.539, 2.177, -2.309], [0.0, 3.265, -2.309], [-6.157, 8.708, -0.77], [-4.618, 9.796, -0.77], [-3.079, 4.354, -0.77], [-1.539, 5.442, -0.77], [-3.079, 8.708, -0.77], [-4.618, 5.442, -0.77], [-9.236, 8.708, -0.77], [-7.696, 9.796, -0.77], [0.0, 4.354, -0.77], [1.539, 5.442, -0.77], [-4.618, 10.884, 0.77], [-6.157, 7.619, 0.77], [-1.539, 6.531, 0.77], [-3.079, 3.265, 0.77], [-4.618, 6.531, 0.77], [-3.079, 7.619, 0.77], [-7.696, 10.884, 0.77], [-6.157, 11.973, 0.77], [-1.539, 2.177, 0.77], [0.0, 3.265, 0.77], [-6.157, 8.708, 2.309], [-4.618, 9.796, 2.309], [-3.079, 4.354, 2.309], [-1.539, 5.442, 2.309], [-3.079, 8.708, 2.309], [-4.618, 5.442, 2.309], [-9.236, 8.708, 2.309], [-7.696, 9.796, 2.309], [0.0, 4.354, 2.309], [1.539, 5.442, 2.309], [-4.618, 10.884, 3.848], [-6.157, 7.619, 3.848], [-1.539, 6.531, 3.848], [-3.079, 3.265, 3.848], [-4.618, 6.531, 3.848], [-3.079, 7.619, 3.848], [-7.696, 10.884, 3.848], [-6.157, 11.973, 3.848], [-1.539, 2.177, 3.848], [0.0, 3.265, 3.848], [-6.158, 8.705, 5.388], [-4.617, 9.792, 5.386], [-3.079, 4.352, 5.397], [-1.541, 5.444, 5.394], [-3.077, 8.704, 5.394], [-4.617, 5.441, 5.396], [-9.238, 8.707, 5.386], [-7.698, 9.794, 5.386], [-0.002, 4.355, 5.387], [1.537, 5.444, 5.387], [-4.618, 10.879, 6.924], [-6.157, 7.613, 6.929], [0.0, 3.268, 6.924], [-6.157, 11.968, 6.921], [1.538, 2.176, 6.926], [-1.539, 2.182, 6.925], [-3.084, 7.614, 6.937], [-1.54, 6.536, 6.94], [-3.078, 3.269, 6.944], [-4.62, 6.522, 6.947], [-4.619, 9.783, 8.456], [1.538, 5.444, 8.454], [-7.695, 9.793, 8.461], [-6.159, 8.703, 8.462], [-0.0, 0.005, 8.452], [-0.001, 4.363, 8.46], [-1.534, 5.455, 8.486], [-3.084, 8.696, 8.482], [-3.073, 4.366, 8.487], [-4.624, 5.431, 8.498], [-0.009, 3.253, 9.98], [-4.623, 10.879, 9.984], [-6.15, 11.949, 9.969], [-6.158, 7.589, 10.003], [-3.085, 7.59, 10.025], [-1.536, 2.184, 9.997], [1.534, 2.193, 9.998], [-3.066, 3.273, 10.035], [-1.527, 6.549, 10.047], [-4.62, 6.512, 10.059], [-6.197, 8.778, 11.441], [-4.622, 9.771, 11.482], [1.552, 5.383, 11.433], [0.025, 0.025, 11.453], [0.013, 4.38, 11.473], [-7.709, 9.804, 11.482], [-3.052, 4.419, 11.539], [-3.096, 8.717, 11.528], [-1.509, 5.456, 11.56], [-4.63, 5.391, 11.58], [-4.64, 10.87, 13.166], [1.639, 5.919, 13.331], [-1.3, 6.172, 13.502], [-7.695, 10.409, 13.44], [-4.848, 6.01, 13.515], [-0.211, 3.621, 13.728], [-5.753, 8.482, 13.758], [-3.152, 7.912, 13.827], [-6.228, 12.538, 13.812], [-2.863, 3.878, 13.913], [-3.593, 9.727, 15.53], [-3.085, 5.873, 15.61], [-5.98, 10.621, 15.572], [-0.13, 1.327, 15.585], [-7.399, 8.383, 15.587], [0.524, 6.438, 15.661], [1.281, 3.548, 15.671], [-1.545, 8.036, 15.785], [-1.122, 4.424, 15.904], [-4.994, 7.4, 15.848], [-5.457, 9.124, 17.612], [-4.847, 5.57, 17.661], [-1.316, 6.262, 17.725], [-0.711, 2.698, 17.677], [-6.14, 12.477, 17.523], [-6.99, 6.903, 17.633], [-3.291, 7.794, 17.707], [-2.862, 4.048, 17.715], [0.813, 4.908, 17.746], [-7.684, 10.299, 17.604], [-5.819, 10.791, 19.506], [-5.11, 7.434, 19.54], [-1.519, 8.166, 19.6], [-1.072, 4.378, 19.583], [-0.356, 1.0, 19.541], [-3.584, 9.603, 19.705], [-3.049, 5.968, 19.737], [-2.601, 2.233, 19.744], [1.163, 3.194, 19.692], [-7.347, 8.592, 19.64], [-5.468, 9.086, 21.593], [-4.842, 5.638, 21.65], [-1.282, 6.301, 21.65], [-0.727, 2.699, 21.617], [-6.187, 12.386, 21.592], [-7.003, 6.923, 21.633], [-3.3, 7.808, 21.661], [-2.819, 4.123, 21.65], [0.807, 4.866, 21.637], [-7.731, 10.21, 21.62], [-5.83, 10.721, 23.546], [-5.127, 7.418, 23.595], [-1.473, 8.206, 23.568], [-1.045, 4.452, 23.547], [-0.404, 0.967, 23.526], [-3.587, 9.619, 23.742], [-3.017, 6.048, 23.742], [-2.572, 2.245, 23.675], [1.13, 3.127, 23.676], [-7.37, 8.553, 23.7], [-7.751, 10.17, 25.598], [-7.018, 6.931, 25.721], [-3.303, 7.826, 25.618], [-2.769, 4.152, 25.589], [0.806, 4.889, 25.571], [-6.225, 12.374, 25.506], [-5.477, 9.099, 25.639], [-4.851, 5.602, 25.644], [-1.207, 6.376, 25.572], [-0.734, 2.682, 25.538]]}}], "notes_on_the_results": {"notes": ["the search could add or remove atoms at the chemical potentials given, as if from a reservoir, and the interface energy includes what that gained; had the two crystals been their only source, with pure elements left over, the same cells would give 2.32 J/m², or less if those elements reacted in turn"]}, "run_times": ["structure search with the learned potential PET-MAD (230 atoms): 1,152 s on 16 vCPUs (AMD EPYC).", "r²SCAN relaxation in our DFT code (230 atoms): 1,946 s on 16 vCPUs (Intel Xeon).", "r²SCAN single point in our DFT code (230 atoms): 2,766 s on 16 vCPUs (Intel Xeon)."]}